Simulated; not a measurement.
{"film": "amorphous In–Ga–Zn oxide (In:Ga:Zn = 1:4:1)", "defect": "one added H", "method": "Plane-wave PAW DFT in VASP 6.6.1, with the potentials In_d, Ga_d_GW, Zn, O and H, at 450 eV, in a periodic amorphous cell of about 72 metal atoms, made self-consistent at the one k-point (¼, ¼, ¼). Each run begins with a rough one in PBEsol, which in a charged cell gives a BRMIX warning, as it starts from neutral atoms. Every run is a single point at a structure that r²SCAN relaxed in our DFT code, in a cell that a learned potential had quenched. A defect's structure is a minimum from a search about one site. It needn't be the lowest there, nor its charge the stable one. The cell has one defect for about 100 O, and a uniform background cancels any charge. Its O are matched to the perfect film's by the least movement, which also names any vacant site, and a distance from the defect is from the nearest of that site and its H. The O K edge is the absorption of X-rays by one O's 1s electron, in the dipole approximation, as the mean of three polarisations. The cell is made self-consistent, without spin, with a whole 1s electron or half of one taken from that O and from the cell, in the meta-GGA r²SCAN or LAK. With that density held, the empty levels are found at four special k-points. A line's energy is its level, plus the cost in total energy of the whole hole in the same functional, plus one constant for each method, which puts crystalline ZnO's highest peak at 537.6 eV, the median of seven published spectra, which span 1.1 eV. Lines are Gaussians, 1 eV wide at half height, and there are no vibrations or excitations of a second electron. Everything is for 528 to 548 eV. The edge is where the cross-section first reaches 0.25 Mb, the mean energy is weighted by it, and a peak is a maximum that stands out by 3% of the highest. An initial-state shift is the depth of r²SCAN's 1s level with no hole, less the mean in the perfect cell. For that, the levels of the half of the atoms that lie furthest from the defect are aligned with the perfect cell's. The O is the hydroxyl's, or at a vacancy the one within 4 Å whose level the vacancy changes most, up or down. It's compared with the O at the same site of the perfect film. A film's spectrum would be the mean over all its O. The initial-state shifts aren't corrected for the charged defect's periodic images or background. In, Ga and Zn count as bonded to O within 2.65, 2.35 and 2.5 Å, and to H within 2.45, 2.2 and 2.25, and H to O within 1.3.", "film's_making": "The film is modelled by 8 cubic, periodic and stoichiometric cells of 174 atoms, with no surface and no hydrogen of their own. A learned potential cooled each from a melt, at 10 K/ps from 1,900 to 700 K, at no pressure. r²SCAN relaxed the cells to zero pressure, though a cube keeps a shear stress of about 1 GPa, and aged them: it put a vacancy (neutral, and +2) or a proton at each O, or a hydride beside each metal atom, relaxed, undid that and relaxed again, and kept any form that was over 0.04 eV lower with no O–O or metal–metal bond. A wider search can still find lower ones. A sputtered or ALD film isn't made so, and its structure may differ.", "known_errors": "At three sites in r²SCAN with a whole hole, a 3×3×3 mesh in place of the four k-points changed the cross-section by 1% on average, and moved the edge and peaks by at most 0.1 eV, though a faint peak can come or go. No larger cell was tried, and no second code has repeated a spectrum.", "lab_check": "Six measured peaks of crystalline β-Ga₂O₃, In₂O₃ and Mg(OH)₂ were compared with our nearest ones. On the scale that we had fixed beforehand, from the highest peaks of ZnO and MgO, r²SCAN's with a whole hole were 1.0 eV off on average, or 30% of the peaks' spacing, which misses our bar of 15%. That matched different peaks of MgO, so after seeing the spectra we set the scale here on ZnO alone. On it the miss is 0.5 eV (15%) with a whole hole in either functional, which is no fresh test. Half a hole does as well on the oxides, but gives no separate first peak in the hydroxide. The heights weren't checked, and we found no measured spectrum of a film like these or of a defect.", "series": "O K edges: added H atoms in amorphous In–Ga–Zn oxide (In:Ga:Zn = 1:4:1)", "cell": {"name": "cell 4, site 149", "atoms_with_no_defect": "In12 Ga48 Zn12 O102", "side_Å": 12.87, "film's_density_g/cm³": 5.53}, "charge": "+1", "hydrogen_is": "a hydroxyl", "atoms_within_4_Å_of_the_defect_or_described_below,_by_their_numbers_in_this_cell,_xyz_in_Å": "H 174: 0.00 0.00 0.00; O 139: -0.06 -0.35 -0.90; O 75: 1.00 -0.51 1.63; Ga 18: -1.37 -1.75 -1.21; O 104: -2.26 -1.21 0.39; Ga 48: 2.39 -0.90 0.54; Ga 26: -0.40 0.72 -2.49; O 79: 0.69 2.15 -1.75; O 122: -0.65 1.70 2.21; O 149: 2.80 0.29 -0.79; Ga 42: 1.15 1.23 2.62; Ga 29: -3.06 0.48 0.62; O 94: -2.39 2.09 0.09; O 80: -0.07 -3.15 -0.79; O 89: -1.55 -0.73 -2.79; O 171: 2.28 2.28 1.67; Ga 23: 0.85 -1.87 3.01; O 172: 1.16 0.33 -3.48; Ga 12: -2.27 -2.45 1.74; Ga 33: 2.35 1.57 -2.50; Ga 46: -1.46 3.21 1.41; O 99: 2.90 -2.43 -0.44; Ga 44: -1.65 0.75 3.45; Ga 55: 1.59 -3.18 -1.63; O 155: -0.62 -3.03 2.44; O 147: -0.67 -0.74 3.83; Zn 70: 3.54 1.82 0.25", "O": "atom 139", "is": "a hydroxyl's O", "neighbours_(and_how_many_O_each_metal_has)": "Ga at 1.94 Å (5 O), Ga at 1.95 Å (5 O); H at 0.969 Å", "from_the_defect_Å": 0.97, "in_the_perfect_film": "Ga at 1.83 Å (4 O), Ga at 1.88 Å (5 O), Ga at 1.95 Å (5 O)", "moved_from_there_Å": 0.31, "initial-state_shift_in_r²SCAN_eV": 0.29, "of_which_the_change_from_the_perfect_film_eV": 0.68, "absorption_in_the_perfect_film": {"cross-section_in_Mb_at_every_0.5_eV_from_528_eV": {"r²SCAN, whole hole": "0.00 0.00 0.00 0.00 0.00 0.00 0.01 0.03 0.10 0.24 0.47 0.77 0.90 0.79 0.66 0.62 0.66 0.68 0.70 0.72 0.77 0.79 0.81 0.84 0.82 0.80 0.82 0.77 0.64 0.57 0.57 0.52 0.43 0.40 0.37 0.38 0.39 0.37 0.38 0.42 0.42", "r²SCAN, half a hole": "0.00 0.00 0.00 0.00 0.00 0.01 0.03 0.06 0.13 0.23 0.41 0.61 0.72 0.74 0.71 0.70 0.69 0.69 0.72 0.77 0.79 0.82 0.85 0.88 0.92 0.95 1.01 1.00 0.87 0.81 0.80 0.71 0.61 0.51 0.48 0.49 0.45 0.43 0.47 0.50 0.48", "LAK, whole hole": "0.00 0.00 0.00 0.00 0.00 0.00 0.01 0.04 0.11 0.27 0.51 0.78 0.85 0.72 0.61 0.61 0.65 0.69 0.69 0.70 0.73 0.75 0.80 0.81 0.76 0.76 0.77 0.73 0.62 0.56 0.55 0.50 0.42 0.39 0.37 0.38 0.40 0.38 0.39 0.42 0.41"}, "peaks_in_eV_(and_Mb)": {"r²SCAN, whole hole": "533.9 (0.90), 539.5 (0.84)", "r²SCAN, half a hole": "534.3 (0.74), 541.2 (1.03)", "LAK, whole hole": "533.9 (0.86), 539.3 (0.82)"}, "edge_eV": {"r²SCAN, whole hole": 532.53, "r²SCAN, half a hole": 532.56, "LAK, whole hole": 532.45}, "mean_energy_eV": {"r²SCAN, whole hole": 539.42, "r²SCAN, half a hole": 539.87, "LAK, whole hole": 539.4}}, "absorption_with_the_defect": {"cross-section_in_Mb_at_every_0.5_eV_from_528_eV": {"r²SCAN, whole hole": "0.00 0.00 0.00 0.00 0.00 0.00 0.00 0.00 0.01 0.02 0.07 0.18 0.38 0.61 0.74 0.91 1.30 1.30 0.91 0.68 0.64 0.64 0.69 0.73 0.76 0.83 0.87 0.82 0.79 0.75 0.64 0.59 0.64 0.59 0.47 0.43 0.45 0.44 0.42 0.41 0.43", "r²SCAN, half a hole": "0.00 0.00 0.00 0.00 0.00 0.00 0.00 0.00 0.02 0.04 0.10 0.19 0.33 0.49 0.54 0.56 0.62 0.78 0.93 0.91 0.77 0.74 0.79 0.79 0.78 0.84 0.93 0.99 1.03 1.00 0.86 0.84 0.89 0.79 0.65 0.60 0.57 0.54 0.49 0.47 0.49", "LAK, whole hole": "0.00 0.00 0.00 0.00 0.00 0.00 0.00 0.00 0.01 0.02 0.07 0.19 0.39 0.62 0.81 1.08 1.36 1.12 0.75 0.60 0.60 0.61 0.66 0.71 0.75 0.82 0.84 0.79 0.75 0.72 0.64 0.57 0.61 0.59 0.49 0.44 0.45 0.45 0.42 0.42 0.43"}, "peaks_in_eV_(and_Mb)": {"r²SCAN, whole hole": "536.2 (1.39), 540.9 (0.87), 544.1 (0.64)", "r²SCAN, half a hole": "537.2 (0.95), 542.1 (1.03), 543.9 (0.89)", "LAK, whole hole": "536.0 (1.36), 540.9 (0.85), 544.2 (0.62)"}, "edge_eV": {"r²SCAN, whole hole": 533.69, "r²SCAN, half a hole": 533.74, "LAK, whole hole": 533.68}, "mean_energy_eV": {"r²SCAN, whole hole": 540.03, "r²SCAN, half a hole": 540.77, "LAK, whole hole": 540.01}}, "change_from_the_perfect_film_eV": {"edge": {"r²SCAN, whole hole": 1.16, "r²SCAN, half a hole": 1.18, "LAK, whole hole": 1.23}, "mean energy": {"r²SCAN, whole hole": 0.61, "r²SCAN, half a hole": 0.89, "LAK, whole hole": 0.61}}, "run_times": ["r²SCAN ground state, with core levels and field gradients, in VASP, 2 runs (174 to 175 atoms): 571 to 909 s each on 16 vCPUs (Intel Xeon).", "r²SCAN single point with a core hole, and its absorption at that density, in VASP, 2 runs (174 to 175 atoms): 1,585 to 2,711 s each on 16 vCPUs (AMD EPYC, Intel Xeon).", "r²SCAN single point with half a core hole, and its absorption at that density, in VASP, 2 runs (174 to 175 atoms): 2,404 to 2,916 s each on 16 vCPUs (AMD EPYC).", "LAK single point with a core hole, and its absorption at that density, in VASP, 2 runs (174 to 175 atoms): 2,165 to 2,704 s each on 16 vCPUs (AMD EPYC).", "LAK ground state, with core levels and field gradients, in VASP, 2 runs (174 to 175 atoms): 871 to 936 s each on 16 vCPUs (AMD EPYC)."]}